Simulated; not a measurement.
{"formula": "Y2Ti2O7", "space_group": "Fd-3m", "property": "the optical frequencies, with the atoms that move in each", "method": {"name": "lattice dynamics at Γ, starting from the crystal as relaxed in PBE+D3", "program": "our DFT code", "run_in": "PBE+D3", "as_run": ["Our DFT code calculated the vibrations at Γ by perturbation theory in PBE+D3, for the relaxed crystal."], "in_general": "The harmonic frequencies at the zone centre of the primitive cell are calculated in the ground state's own method and magnetic order, for a metal or an insulator. They leave out the longitudinal shift, anharmonicity and the rest of the zone, so they can't show that a crystal is stable. Against 15 or more crystals' measurements, r²SCAN's and HSE06's highest frequency was typically 2 or 3% off, more if soft. Our DFT code gives the force constants, or VASP the forces on displaced atoms, from which our own scripts take them. The scripts impose the crystal's symmetry and the acoustic sum rule, and find the modes."}, "notes": ["Our DFT code calculated the vibrations at Γ by perturbation theory in PBE+D3, for the relaxed crystal."], "caution": "Some of these results are doubtful; see the notes after them.", "values": {"lowest_optical_vibration_at_Γ_in_cm⁻¹": -27, "highest_vibration_at_Γ_without_the_longitudinal_shift_in_cm⁻¹": 768}, "structure": {"origin_choice": 2, "cell": {"a": 10.095}, "sites": [["Y", "16c", 0, 0, 0], ["Ti", "16d", 0.5, 0.5, 0.5], ["O", "8a", 0.125, 0.125, 0.125], ["O", "48f", 0.4198, 0.125, 0.125]], "relaxed_in": "PBE+D3", "starting_structure": "a measured one from the Crystallography Open Database"}, "notes_on_the_results": {"notes": ["Optical vibrations at Γ in cm⁻¹, each with the element that has the largest share of its kinetic energy: 27i (×3, 85% Ti), 19i (×3, 79% Ti), 41 (×3, 85% Y), 89 (×2, 93% Y), 119 (×3, 62% Y), 172 (×2, 79% O), 176 (×3, 60% O), 236 (×3, 71% O), 256 (×3, 100% O), 287 (×3, 100% O), 289 (53% O), 298 (×3, 100% O), 316 (×2, 100% O), 361 (×3, 60% Ti), 388 (84% Ti), 397 (47% O), 433 (×3, 100% O), 435 (×3, 86% O), 472 (×2, 74% Ti), 495 (100% O), 528 (×3, 70% O), 534 (×3, 100% O), 561 (×3, 100% O), 574 (×3, 100% O), 768 (×3, 100% O). In a polar crystal these are the transverse frequencies.", "An imaginary frequency means that in PBE+D3 the crystal would distort along that vibration. Moving the atoms along the vibration at 27i cm⁻¹ would lower the space group to I-42d, R32 or Ima2, or further, depending on how its components are combined.", "With an imaginary vibration, no element's frequency in step with its copies is given, nor the root mean square of all."], "on_the_method": {"caveats": ["An imaginary frequency means that in PBE+D3 the crystal would distort along that vibration."]}}, "run_times": {"this_calculation": ["Our DFT code, PBE+D3 DFPT Γ-point phonons with their ground state (22 atoms, 4×4×4 k-mesh): 92 s on 16 vCPUs (AMD EPYC)."]}}